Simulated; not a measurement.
{"formula": "In6SnI8", "space_group": "R-3", "property": "electric field gradients and quadrupole couplings", "method": {"name": "r²SCAN+rVV10", "program": "dft", "known_error": "In our tests on 74 crystals, 83 quadrupole couplings of various elements lay typically 10% from the measured ones, and within 25% four times in five, though small ones can be far off."}, "notes": ["The gradients are for atoms at rest. Vzz is the tensor's principal value of largest size. A coupling is the size of eQVzz/h, for the isotope's tabulated quadrupole moment Q (Stone, IAEA, INDC(NDS)-0833, 2021). A site's number counts its element's sites in the structure's order.", "Spin–orbit coupling is left out, which can move the gradients at and beside In, Sn and I. In our tests it moved some heavy elements' by next to nothing, and Bi's in Bi₂Se₃ by over half.", "The remaining notes are on the crystal's structure and ground state.", "The gap of a halide in r²SCAN+rVV10 is typically 25 to 35% too narrow, by our tests."], "values": {"sites": {"In": {"Vzz_1e21_V_per_m2": -2.26, "asymmetry": 0.56, "isotope": "115In", "quadrupole_coupling_size_MHz": 42.1, "highest_NQR_line_MHz": 6.84}, "Sn": {"Vzz_1e21_V_per_m2": 1.08, "asymmetry": 0.0}, "I1": {"Vzz_1e21_V_per_m2": -8.48, "asymmetry": 0.0, "Vzz_axis": "along c", "isotope": "127I", "quadrupole_coupling_size_MHz": 141, "highest_NQR_line_MHz": 42.3}, "I2": {"Vzz_1e21_V_per_m2": 17.2, "asymmetry": 0.29, "Vzz_axis": "at 15° to its shortest bond (to Sn)", "isotope": "127I", "quadrupole_coupling_size_MHz": 286, "highest_NQR_line_MHz": 84.3}}}, "structure": {"cell": {"a": 10.32, "c": 19.81}, "sites": [["In", "18f", 0.019, 0.3952, 0.9285], ["Sn", "3a", 0, 0, 0], ["I", "6c", 0, 0, 0.3267], ["I", "18f", 0.0036, 0.2519, 0.091]], "relaxed_in": "r²SCAN+rVV10", "starting_structure": "a calculated one from the Alexandria database"}, "ground_state": {"method": "r²SCAN+rVV10", "program": "dft", "energy_above_hull_meV_per_atom": 51, "magnetic_order": "none"}, "notes_on_the_results": {"notes": ["By Löwdin's projections, I1's p orbital along the axis of Vzz holds 1.81 electrons, and the two across it 1.71 each on average; I2's p orbital along the axis of Vzz holds 1.65 electrons, and the two across it 1.77 each on average. These counts move charge from anions to cations, so they compare only between sites with like neighbours, and to about 0.03 electron. In our tests an imbalance of under 0.2 electron followed the gradient poorly."]}, "run_times": {"this_property": ["r²SCAN+rVV10 single point with electric field gradients (15 atoms, 81 k-points): 11 s on 16 vCPUs (Intel Xeon).", "r²SCAN+rVV10 single point (15 atoms, 81 k-points): 23 s on 16 vCPUs (Intel Xeon).", "Together these used 9.1 vCPU-minutes."]}}